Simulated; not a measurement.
{"formula": "NiCoSe4", "space_group": "C2/m", "property": "magnetic ground state among collinear orders", "method": {"name": "r²SCAN+rVV10", "program": "dft", "known_error": "On metals of V to Ni other than oxides and halides in our tests, it told rightly whether a magnet has a net moment or is an antiferromagnet in 82 of 96, made strong magnets' net moments 14% too large on average, and gave moments to 13 of 22 that have no magnetic order. Its competing phases and elements may have used any of our builds. Put on one zero, their energies agreed within 0.13 meV per atom in nine of ten, but about one magnetic run in fifty ended in another state."}, "structure": {"cell": {"a": 11.712, "b": 3.52, "c": 6.1, "beta": 121.41}, "sites": [["Ni", "2a", 0, 0, 0], ["Co", "2d", 0, 0.5, 0.5], ["Se", "4i", 0.1214, 0, 0.4581], ["Se", "4i", 0.3791, 0, 0.0492]], "relaxed_in": "r²SCAN+rVV10", "starting_structure": "a calculated one from the Alexandria database"}, "values": {"magnetic_order": "none", "kind_of_order_is_decided_in_this_method": true, "net_moment_μB_per_formula_unit": 0.0}, "ground_state": {"method": "r²SCAN+rVV10", "program": "dft", "energy_above_hull_meV_per_atom": 14}, "notes_on_the_results": {"notes": ["No lower state came from starting with parallel or opposed spins."]}}